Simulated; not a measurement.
{"formula": "Ni5Cu2Sn", "space_group": "I4/mmm", "property": "magnetic ground state among collinear orders", "method": {"name": "r²SCAN", "program": "dft", "known_error": "On metals of V to Ni other than oxides and halides in our tests, it told rightly whether a magnet has a net moment or is an antiferromagnet in 82 of 96, made strong magnets' net moments 14% too large on average, and gave moments to 13 of 22 that have no magnetic order. Its competing phases and elements may have used any of our builds. Put on one zero, their energies agreed within 0.13 meV per atom in nine of ten, but about one magnetic run in fifty ended in another state."}, "notes": ["The moments are spins alone, and a site's is that within a sphere whose radius is about 0.4 of its atom's shortest bond.", "A label such as Ni1 counts that element's sites, in the structure's order.", "The values with spin–orbit coupling rest on a further run, with no atom moved and the spins started along c. All the others leave it out.", "Moments that are too large can reverse the polarisation's sign, as they do in iron.", "In our tests r²SCAN made most magnetic metals' net moments too large, a few by over half. A weak moment can be several times too large, and even a large one may not be real."], "caution": "Some of these results are doubtful; see the notes after them.", "values": {"magnetic_order": "ferromagnetic", "kind_of_order_is_decided_in_this_method": false, "net_moment_μB_per_formula_unit": 0.55, "magnetisation_T": 0.068, "site_moments_μB": {"Ni1": 0.17, "Ni2": 0.12}, "spin_polarisation_at_fermi_level_percent": -52, "with_spin_orbit": {"net_spin_moment_μB_per_formula_unit": 0.35}, "without_it_on_the_same_k_points": {"net_spin_moment_μB_per_formula_unit": 0.36}, "list_of_orders": [{"order": "parallel spins (0.1 μB on Ni)", "energy_meV_per_magnetic_atom": -0.8}, {"order": "no moments", "energy_meV_per_magnetic_atom": -0.6}, {"order": "parallel spins (0.3 μB on Ni)", "energy_meV_per_magnetic_atom": 0}]}, "structure": {"cell": {"a": 3.709, "c": 13.655}, "sites": [["Ni", "2a", 0, 0, 0], ["Ni", "8g", 0, 0.5, 0.1313], ["Cu", "4e", 0, 0, 0.249], ["Sn", "2b", 0, 0, 0.5]], "relaxed_in": "r²SCAN", "starting_structure": "a calculated one from the Alexandria database"}, "ground_state": {"method": "r²SCAN", "program": "dft", "energy_above_hull_meV_per_atom": 47}, "notes_on_the_results": {"notes": ["By their coarse meshes of k-points, the list's energies can be several meV off.", "The polarisation is averaged over about 0.1 eV, and is negative since it favours the minority spin.", "The magnetic order is undecided, since the lowest states are too close to rank with confidence. One of them has no moments, and the values are for another. DFT often gives a metal weak moments that the real one lacks, so this one's may not be real.", "No state is clearly lower than this one, of those found from 15 collinear starts. The list's distances and energies, per Ni, are from rougher runs with fewer k-points, on the structure relaxed from parallel spins. With the full k-points, and relaxed only where that promised a gain, the best other state lies 0.8 meV per Ni higher. One rougher run, whose opposed spins are slight within the atomic spheres, ended 1.2 meV per Ni below parallel spins, and isn't counted among the other states.", "Its states at the Fermi level have no value with spin–orbit coupling, since the ground state and the further runs with it and without it don't all have the same net moment, which may or may not be the coupling's doing."]}}